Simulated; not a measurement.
{"formula": "NbMn2", "space_group": "P6_3/mmc", "property": "relaxed structure and ground state", "method": {"name": "BLYP", "program": "dft", "in_general": "The crystal is relaxed with density functional theory in a plane-wave PAW code, using BLYP, a GGA functional, with spin. DFT starts from a learned potential's guess (PET-MAD or PET-OMat) where that lies near the starting structure, and from the starting structure too where the guess goes far. A few collinear magnetic orders are tried wherever a moment survives, and the relaxation keeps the starting symmetry unless such an order lowers it. All this is at 0 K, for perfectly ordered crystals, without zero-point energy, spin–orbit coupling, a Hubbard U or long-range dispersion forces."}, "values": {"volume_Å3_per_atom": 13.76, "density_g_per_cm3": 8.16, "formation_energy_eV_per_atom": -0.123, "band_gap_eV": 0.0, "magnetic_order": "antiferromagnetic", "net_spin_moment_μB_per_formula_unit": 0.0, "largest_atomic_spin_moment_μB": 1.07}, "structure": {"cell": {"a": 4.873, "c": 8.03}, "sites": [["Nb", "4f", "1/3", "2/3", 0.0641], ["Mn", "2a", 0, 0, 0], ["Mn", "6h", 0.8282, 0.6564, 0.25]], "relaxed_in": "BLYP", "starting_structure": "a calculated one from the Materials Project", "before_relaxation": {"space_group": "P6_3/mmc", "cell": {"a": 5.088, "c": 7.937}, "sites": [["Nb", "4f", "1/3", "2/3", 0.0601], ["Mn", "2a", 0, 0, 0], ["Mn", "6h", 0.8302, 0.6604, 0.25]]}}, "notes_on_the_results": {"notes": ["Relaxed NbMn₂: space group P6_3/mmc, 12 atoms in the primitive cell, 13.76 Å³ per atom, 8.16 g/cm³", "Neighbours: Nb has 12 Mn (9 at 2.86 and 3 at 2.87 Å) and 4 Nb (1 at 2.99 and 3 at 3.00 Å). Mn1 has 6 Mn at 2.48 Å and 6 Nb at 2.86 Å [icosahedron]. Mn2 has 6 Mn (2 at 2.36, 2 at 2.48 and 2 at 2.51 Å) and 6 Nb (4 at 2.86 and 2 at 2.87 Å) [icosahedron].", "Formation energy: −0.123 eV per atom, from bcc Nb (space group Im-3m) and α-Mn (space group I-43m, taken as ferrimagnetic, unlike the real metal).", "Magnetism: antiferromagnetic, with no net moment. Spins are opposed in 2/3 of the Mn2–Mn2 pairs at 2.36 Å and in none of the Mn1–Mn2 pairs at 2.48 Å. The moments within atomic spheres, whose radii are about 0.4 of each atom's shortest bond and so grow with it, are Nb ±0.03; Mn1 ±1.07; Mn2 ±0.95 and ±0.75 μB.", "This is the lowest state found from 31 collinear starts. On the structure relaxed from parallel spins, rougher runs with fewer k-points give the states these energies in meV per Mn, by the share of pairs that are opposed: this order (2/3 of Mn2–Mn2 at 2.35 Å, none of Mn1–Mn2 at 2.47 Å, none of Mn1–Mn1 at 4.00 Å, 2/3 of Mn2–Mn2 at 4.21 Å and none at 4.25 Å), −9.1; none of Mn2–Mn2 at 2.35 Å, half of Mn1–Mn2 at 2.47 Å, none of Mn1–Mn1 at 4.00 Å, none of Mn2–Mn2 at 4.21 Å and all at 4.25 Å (0.4 to 0.7 μB on Mn), −0.8; all of Mn1–Mn1 at 4.00 Å (1.0 μB on only 1/4 of the Mn), −0.2; parallel (0.3 to 0.7 μB on Mn), 0. With each relaxed and with the full k-points, this state lies 12.1 meV per Mn below parallel spins. The list leaves out further states, from +0.6 up.", "This order strains the crystal by up to 0.5% and shifts atoms by up to 0.02 Å, which is averaged out in the structure above.", "Band gap (BLYP): none, so it is a metal. The density of states at the Fermi level, averaged over about 0.1 eV, is 1.20 per eV per atom."]}, "run_times": {"this_calculation": ["BLYP single point, 15 runs (12 atoms): from 7 s (75 k-points, spin-polarised) to 81 s (245 k-points, spin-polarised, light settings) on 4 vCPUs, summing to 7.0 min.", "BLYP single point, 7 runs (spin-polarised): from 19 s (24 atoms, 120 k-points, light settings) to 84 s (24 atoms, 350 k-points) on 16 vCPUs, summing to 4.5 min.", "BLYP relaxation, 7 runs (spin-polarised): from 10 s (12 atoms, 320 k-points, 5 steps) to 32 s (24 atoms, 128 k-points, 8 steps) on 16 vCPUs, summing to 2.1 min.", "BLYP single point, 11 runs (12 atoms, spin-polarised, light settings): from 21 s to 8.1 min (both of those: 245 k-points) on 4 vCPUs, summing to 36 min.", "BLYP single point, 13 runs (spin-polarised, light settings): from 22 s (24 atoms, 160 k-points) to 9.8 min (12 atoms, 245 k-points) on 16 vCPUs, summing to 31 min.", "BLYP single point with band energies (24 atoms, 240 k-points, bands at 145 k-points, spin-polarised): 53 s on 16 vCPUs (AMD EPYC).", "Together these used 13 vCPU-hours."]}}